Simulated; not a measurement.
{"formula": "Fe3(PO4)2", "space_group": "P2_1/c", "property": "band gap and magnetic moments under pressure", "method": {"name": "r²SCAN+U (U = 2.5 eV on Fe), from cells of slightly less and more volume with the shape and atoms relaxed, at 0 K", "program": "dft", "known_error": "In our tests of r²SCAN on nine mostly stiff crystals without moments, the gap's dE/d ln V was on average 1.0 eV from the measured one and its dE/dP 7 meV per GPa, though a soft crystal's error per GPa can be many times that, and those tests say nothing of a magnet's slopes."}, "notes": ["The remaining notes are on the crystal's structure and ground state.", "A real form can lie above another if it is made at high pressure or temperature. DFT can also misrank two forms, as r²SCAN puts rutile above anatase, and hcp Co above bcc.", "In our tests on oxides, the gap in r²SCAN with a U missed measured ones by 0.5 eV on average, and was about as often too wide as too narrow.", "r²SCAN+U can choose the wrong magnetic order, or give one to a crystal that really has none."], "caution": "Some of these results are doubtful; see the notes after them.", "structure": {"cell": {"a": 8.893, "b": 11.179, "c": 6.181, "beta": 99.75}, "sites": [["Fe", "4e", 0.0717, 0.1169, 0.1283], ["Fe", "4e", 0.2749, 0.0859, 0.6677], ["Fe", "4e", 0.3621, 0.6931, 0.6179], ["P", "4e", 0.0939, 0.6348, 0.891], ["P", "4e", 0.3966, 0.0877, 0.1946], ["O", "4e", 0.0561, 0.2057, 0.6079], ["O", "4e", 0.0746, 0.5617, 0.6746], ["O", "4e", 0.1317, 0.5607, 0.0982], ["O", "4e", 0.2254, 0.7235, 0.8739], ["O", "4e", 0.2747, 0.0878, 0.9832], ["O", "4e", 0.3023, 0.126, 0.3704], ["O", "4e", 0.4663, 0.5385, 0.7378], ["O", "4e", 0.479, 0.6791, 0.3257]], "relaxed_in": "r²SCAN+U (U = 2.5 eV on Fe)", "starting_structure": "a measured one from the Crystallography Open Database"}, "values": {"gap_slope_with_pressure_meV_per_GPa": null, "gap_slope_with_log_volume_eV": null, "least_direct_gap_slope_with_log_volume_eV": null, "log_moment_slope_with_log_volume": 0.05, "hydrostatic_bulk_modulus_GPa": 85.3}, "ground_state": {"method": "r²SCAN+U", "program": "dft", "energy_above_hull_meV_per_atom": 15, "band_gap_eV": 3.08, "magnetic_order": "ferrimagnetic"}, "notes_on_the_results": {"notes": ["With 2% less and more volume (steps of 0.02 in ln V), and the shape and atoms relaxed, in the same magnetic order, the pressure changes by +1.79 and −1.62 GPa, which is a bulk modulus of 85.3 GPa. Each 1% of volume changes a by 0.59%, b by 0.07% and c by 0.38%, and the angles too.", "The r²SCAN+U gap changes by +15 meV when squeezed and by 0 meV when stretched. Those make no single slope. The squeezed side alone gives a dE/d ln V of −0.74 eV and the stretched side 0.00, and neither counts as a result.", "The least direct gap changes by +6 meV when squeezed and by +2 meV when stretched. Those make no single slope. The squeezed side alone gives a dE/d ln V of −0.30 eV and the stretched side 0.11, and neither counts as a result.", "The integral of the spin density's size, which is 0.90 μB per atom, changes by −0.08% when squeezed and by +0.11% when stretched, so d ln m/d ln V is 0.05.", "The remaining notes are on the crystal's structure and ground state.", "The crystal lies 15 meV per atom above another structure of this formula, a measured one (COD 9017503) in space group P2_1/c too but with its atoms arranged differently.", "Its opposed Fe moments are equal, as in an antiferromagnet, and it counts as ferrimagnetic only because no symmetry relates their sites."]}, "run_times": {"this_property": ["r²SCAN+U relaxation in a fixed cell, 11 runs (52 atoms, 72 k-points, spin-polarised): from 4.8 min (5 steps) to 8.7 min (6 steps) on 16 vCPUs, summing to 71 min.", "r²SCAN+U single point with band energies, 3 runs (52 atoms, 72 k-points, bands at 50 k-points, spin-polarised): 2.8 to 3.8 min each on 16 vCPUs, summing to 9.5 min.", "Together these used 22 vCPU-hours."]}}